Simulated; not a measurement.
{"series": "cyclo[CCHCH(O)CHCH]*, on the clean faces of conductors", "what_changes": "the face", "about": "These values are gathered from the members' own records, and the series may have further members that aren't given here. A pair of members is compared in the methods that have both. The methods disagree on it if two put it in opposite orders, each by more than any stated margin, and it's otherwise too close to tell if one is within that margin. Signs are counted likewise. A percentage is null where the mean size is within the margin. Agreement between methods doesn't show that they're right.", "quantities": [{"quantity": "the energy of H2O(g) + 5 CH4(g) → cyclo[CCHCH(O)CHCH]* + 9 H2(g), in eV", "methods_and_checks": ["Plane-wave PAW DFT. rev-vdW-DF2 made the structures and vibrations, from starts that learned potentials proposed, and r²SCAN+rVV10, optB88-vdW and RPBE are single points on those structures. optB88-vdW is close kin to rev-vdW-DF2, so their agreement shows little, and RPBE has no dispersion, so it binds large fragments too weakly. A star marks what is adsorbed. Each fragment is alone in its cell on a clean face, where a film that grows is crowded and rough. Energies are electronic, with no zero-point energy unless they say so. Against 9 binding energies of H, O and small molecules on Ru, Rh and Ir, derived from measurements, the mean absolute error was 0.33 eV (29% of the mean size) in rev-vdW-DF2, 0.49 (43%) in r²SCAN+rVV10, 0.33 (29%) in optB88-vdW and 0.29 (25%) in RPBE. In rev-vdW-DF2, all of them were too strong. RPBE's error is mostly that of NH₃ and two alkanes, which it binds too weakly or not at all. In rev-vdW-DF2, 7 differences between them of over 0.2 eV (0.61 on average) were 25% off, and 100% had the right sign. So rev-vdW-DF2 missed our pass mark (0.2 eV and 25%, with differences under 50% off and 85% right in sign). Trends between faces are barely tested. No measured case had a halogen, a precursor or a large ligand, or was on Mo or a compound."], "members": [{"member": "Ir(100)", "rev-vdW-DF2": 4.9, "r²SCAN+rVV10": 5.35, "optB88-vdW": 5.01, "RPBE": 7.18}, {"member": "Ir(211)", "rev-vdW-DF2": 4.99, "r²SCAN+rVV10": 5.55, "optB88-vdW": 5.07, "RPBE": 7.04}, {"member": "Mo(321)", "rev-vdW-DF2": 3.76, "r²SCAN+rVV10": 4.32, "optB88-vdW": 3.88, "RPBE": 6.19}, {"member": "Pt(111)", "rev-vdW-DF2": 6.35, "r²SCAN+rVV10": 6.73, "optB88-vdW": 6.45, "RPBE": 8.62}, {"member": "Rh(100)", "rev-vdW-DF2": 5.16, "r²SCAN+rVV10": 5.61, "optB88-vdW": 5.22, "RPBE": 7.48}, {"member": "Ru(10-11)", "rev-vdW-DF2": 4.43, "r²SCAN+rVV10": 4.95, "optB88-vdW": 4.54, "RPBE": 6.7}, {"member": "W(110)", "note": "In DFT 1 of its 3 starts didn't stay whole, and the lowest of those became cyclo[CCHCHCHCH]* + O*, so this minimum may be a high and short-lived one, whose energy is no guide to how strongly the face binds it.", "rev-vdW-DF2": 3.7, "r²SCAN+rVV10": 4.17, "optB88-vdW": 3.79, "RPBE": 5.86}], "agreement": {"margin": 0.05, "all methods but RPBE": {"on_each_member's_sign": {"agree": 7, "disagree": 0}, "on_each_pair's_order": {"agree": 21, "disagree": 0}}, "all methods": {"on_each_member's_sign": {"agree": 7, "disagree": 0}, "on_each_pair's_order": {"agree": 20, "disagree": 1}}, "r²SCAN+rVV10 against rev-vdW-DF2": {"on_each_member's_sign": {"agree": 7, "disagree": 0}, "on_each_pair's_order": {"agree": 21, "disagree": 0}, "mean_difference": 0.484, "mean_absolute_difference_as_percent_of_the_mean_size": 10.2, "mean_absolute_difference_in_changes_between_members_as_percent_of_their_mean_size": 7.3}, "optB88-vdW against rev-vdW-DF2": {"on_each_member's_sign": {"agree": 7, "disagree": 0}, "on_each_pair's_order": {"agree": 21, "disagree": 0}, "mean_difference": 0.0957, "mean_absolute_difference_as_percent_of_the_mean_size": 2.0, "mean_absolute_difference_in_changes_between_members_as_percent_of_their_mean_size": 2.3}, "RPBE against rev-vdW-DF2": {"on_each_member's_sign": {"agree": 7, "disagree": 0}, "on_each_pair's_order": {"agree": 20, "disagree": 1}, "mean_difference": 2.25, "mean_absolute_difference_as_percent_of_the_mean_size": 47.4, "mean_absolute_difference_in_changes_between_members_as_percent_of_their_mean_size": 13.0}}}]}